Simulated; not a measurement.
{"formula": "RbCu2VS4", "space_group": "Ama2", "property": "Pockels effect", "method": {"name": "r²SCAN perturbation theory for χ⁽²⁾, the Raman tensors, the Born charges and the vibrations at Γ, in a clamped cell at 0 K and at low optical frequency", "program": "The DFT code, with our own scripts for combining those by Veithen, Gonze and Ghosez's formula", "known_error": "In our tests on three crystals whose gaps in r²SCAN are under 1.5 eV, CdSe's r was 0.9 times the measured one, GaAs's 1.4 times, and CuCl's had the wrong sign."}, "notes": ["r is in Voigt's notation, with x, y and z along a, b and c. Symmetry gives the entries that aren't listed, and all change sign in the inverted crystal.", "Each largest value is over all polarisations of the light and directions of the field. The field's sense, which isn't given, is the one that makes r positive, and its parts' signs follow that.", "A field E changes the refractive index n by −n³rE/2.", "Copper's filled 3d levels lie too high in r²SCAN, which often makes the gap far too narrow, so the electrons' response may be several times too large.", "The remaining notes are on the crystal's structure and ground state.", "r²SCAN puts Cu's and Ag's filled d levels too high, so such a compound's gap is typically 0.6 to 1.1 eV too narrow, and can close."], "values": {"largest_r_pm_per_V": 1.72, "largest_n3r_pm_per_V": 23.5, "largest_n3r_over_the_permittivity_along_the_field_pm_per_V": 2.91, "of_the_largest_r": {"light_polarised": "at θ = 41° from z and φ = 90° from x", "field": "at θ = 42° from z and φ = 90° from x", "electrons_part_pm_per_V": 1.7, "ions_part_pm_per_V": 0.02, "clamped_permittivity_along_the_field": 8.03, "vibrations_that_give_most": [{"frequency_cm-1": 74, "part_pm_per_V": 0.36, "kinetic_energy": "80% on Rb and 11% on Cu"}]}, "of_the_largest_n3r": {"light_polarised": "at θ = 26° from z and φ = 90° from x", "field": "at θ = 34° from z and φ = 90° from x", "refractive_index": 2.434, "r_pm_per_V": 1.63, "electrons_part_pm_per_V": 1.43, "ions_part_pm_per_V": 0.2, "vibrations_that_give_most": [{"frequency_cm-1": 74, "part_pm_per_V": 0.24, "kinetic_energy": "80% on Rb and 11% on Cu"}, {"frequency_cm-1": 237, "part_pm_per_V": -0.18, "kinetic_energy": "83% on S"}]}, "of_the_largest_n3r_over_the_permittivity": {"light_polarised": "at θ = 29° from z and φ = 90° from x", "field": "at θ = 43° from z and φ = 90° from x", "refractive_index": 2.419, "r_pm_per_V": 1.65, "electrons_part_pm_per_V": 1.5, "ions_part_pm_per_V": 0.15, "clamped_permittivity_along_the_field": 8.01, "vibrations_that_give_most": [{"frequency_cm-1": 74, "part_pm_per_V": 0.32, "kinetic_energy": "80% on Rb and 11% on Cu"}]}, "r_pm_per_V": {"r33": 1.42, "r42": 1.15, "r23": 1.12, "r51": -0.92, "r13": -0.11}, "electrons_parts_pm_per_V": {"r33": 0.99, "r42": 1.18, "r23": 1.57, "r51": -0.74, "r13": -0.9}, "ions_parts_pm_per_V": {"r33": 0.42, "r42": -0.03, "r23": -0.45, "r51": -0.18, "r13": 0.79}, "refractive_indices_for_light_polarised": {"along a": 2.276, "along b": 2.176, "along c": 2.509}}, "structure": {"cell": {"a": 7.404, "b": 18.397, "c": 5.391}, "sites": [["Rb", "4b", 0.25, 0.1826, 0], ["Cu", "4a", 0, 0, 0.2629], ["Cu", "4b", 0.25, 0.396, 0.2464], ["V", "4b", 0.25, 0.3934, 0.7468], ["S", "4b", 0.25, 0.2991, 0.5096], ["S", "4b", 0.25, 0.4927, 0.5137], ["S", "8c", 0.0095, 0.3942, 0.9814]], "relaxed_in": "r²SCAN", "starting_structure": "a measured one from the Crystallography Open Database"}, "ground_state": {"method": "r²SCAN", "program": "dft", "energy_above_hull_meV_per_atom": 0, "magnetic_order": "none"}, "notes_on_the_results": {"notes": ["The electrons' response keeps r²SCAN's own gap, which is about 1.3 eV on its k-mesh, though a mesh can miss the band edges. The cell is clamped, as above its acoustic resonances, so the part that a piezoelectric strain adds is left out."]}, "run_times": {"this_property": ["r²SCAN DFPT Raman tensors and χ⁽²⁾ with their ground state (16 atoms, 75 k-points, 180-point k-mesh for the density and further k-points of its own for the field's response): 4.5 min on 16 vCPUs (Intel Xeon).", "r²SCAN DFPT Γ-point phonons, permittivity and Born charges with their ground state (16 atoms, 72 k-points, further k-points of its own for the field's response): 4.0 min on 4 vCPUs (AMD EPYC 9R45).", "Together these used 88 vCPU-minutes."]}}